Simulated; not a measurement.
{"material": "amorphous Y₀.₈Ti₀.₂O₁.₆ on InAlAs₂", "family": "amorphous insulators on silicon, germanium and other cubic channels", "design": {"channel": "InAlAs2", "host": "Y", "guest": "Ti", "share": 0.2, "nitrogen": 0}, "what": "one periodic stack of amorphous Y₀.₈Ti₀.₂O₁.₆ and InAlAs₂(001), with two interfaces", "formula": "Al24In24Ti11Y44As40O100", "method": "A stack is periodic, with two abrupt interfaces on InAlAs₂(001), and has no native oxide, interlayer, hydrogen or fixed charge. Both of the channel's faces end in Al and In. The insulator has just enough extra anions to take the electrons of the faces' cut bonds. The channel is an unstrained, ordered cell of eight atoms, and not a random alloy. The insulator was melted and quenched between the faces by the learned potential PET-MAD, with every mass set to 25 u, under restraints that keep the channel whole, its back bonds free of anions, the anions apart and the film unpolarised. Then r²SCAN relaxed it for up to about eight steps at one k-point, with the channel's inner planes held, and lined up the two sides by the potentials at their atoms. The insulator's edges are medians over 6 cells of the glass alone, which PET-MAD quenched and r²SCAN relaxed. They are from PBE0 with 1/ε∞ of exact exchange, in one snapshot of PET-MAD's zero-point and 300 K vibrations. The channel's edges are HSE06's at r²SCAN's lattice, with the valence edge raised as spin–orbit coupling raises r²SCAN's. The code is our DFT code, but for the channel's lattice and spin–orbit shift and the glass's ε∞, which are VASP's.", "check_against_measurements": {"summary": "This method failed its check, against internal photoemission from one group on 12 channels and photoemission from seven groups on silicon. Between channels, a change in the insulator's conduction edge over the channel's valence edge was 0.68 eV off (root mean square), where 0.5 was allowed and predicting no change gives 0.70. A change of insulator was 0.69 eV off for electrons, against 0.64, and 0.87 for holes, against 0.92. Without silica, both were about twice as far off as predicting no change. Against internal photoemission, the conduction edges of insulators other than silica lay 0.5 eV too low on silicon, on average, and 0.5 eV too high on germanium. Barriers for holes were 0.7 eV too high on average, and Al₂O₃'s and HfO₂'s on silicon 0.9 to 2.3 eV too high. Nine of the alloy channels weren't compared, SiGe among them. The channel's gap, which the barrier for electrons subtracts, is unchecked, as are the density, the permittivity and the bonds.", "properties": {}}, "caveats": ["The potential feels no long-range field, and it sets where the ions near the interface end up, and so the interface's dipole. Melting eight pairs again in r²SCAN moved their mean barriers by up to 0.7 eV, and the standard errors leave that out.", "A stack has a gap if r²SCAN gives it over 0.3 eV at its one k-point. The others are averaged in, and the mean is unsound if they are the majority.", "By our own rule, a cell is partly crystallised if its cations' strongest Bragg peak is over half a perfect crystal's. Glassy ones have 0.15 to 0.4 of it, and some lie between.", "The hybrid's gaps of these glasses can miss those of real films by about 2 eV either way. Silica's is 9.9 eV against a measured 8.9 (Afanas'ev and Stesmans, 2000)."], "this_stack": {"electron_barrier_ev": 1.651, "hole_barrier_ev": 2.497, "r2scan_gap_at_one_k_point_ev": 1.886}, "mean_of_all_stacks": {"electron_barrier_ev": 1.624, "hole_barrier_ev": 2.523, "percent_with_a_gap": 100.0}, "partly_crystallised": false, "strongest_bragg_peak_of_the_cations": 0.328, "mean_atom_of_the_channel_faces": {"bonds_to_insulator_anions": 2.125, "bonds_to_insulator_cations": 0.0, "bonds_along_the_face": 0.0, "share_with_under_four_bonds": 0.0}, "largest_force_left_ev_angstrom": 0.269, "quench_ps": 13.8, "structure_from_learned_potential": {"lattice_angstrom": [[11.771, 0.0, 0.0], [0.0, 11.771, 0.0], [0.0, 0.0, 32.604]], "sites_fractional": [["Al", 0.0146, 0.9965, 0.4507], ["In", 0.2906, 0.315, 0.4611], ["Al", 0.0184, 0.4972, 0.4559], ["In", 0.2258, 0.7217, 0.4644], ["Al", 0.509, 0.0178, 0.4497], ["In", 0.7265, 0.2385, 0.4494], ["Al", 0.5055, 0.5185, 0.4557], ["In", 0.7265, 0.7128, 0.4529], ["As", 0.1271, 0.3782, 0.4079], ["As", 0.384, 0.1472, 0.4107], ["As", 0.1227, 0.8625, 0.4079], ["As", 0.3795, 0.6317, 0.4103], ["As", 0.6116, 0.3858, 0.4077], ["As", 0.8913, 0.1331, 0.4091], ["As", 0.6156, 0.8691, 0.4086], ["As", 0.8899, 0.6175, 0.4101], ["Al", 0.005, 0.2535, 0.3622], ["In", 0.2521, 0.0035, 0.3645], ["Al", 0.0005, 0.7493, 0.3624], ["In", 0.2552, 0.5061, 0.3612], ["Al", 0.5006, 0.2551, 0.3616], ["In", 0.7537, 0.0006, 0.3635], ["Al", 0.4976, 0.7498, 0.3625], ["In", 0.7538, 0.5015, 0.3613], ["As", 0.1142, 0.125, 0.3159], ["As", 0.3858, 0.375, 0.3159], ["As", 0.1142, 0.625, 0.3159], ["As", 0.3858, 0.875, 0.3159], ["As", 0.6142, 0.125, 0.3159], ["As", 0.8858, 0.375, 0.3159], ["As", 0.6142, 0.625, 0.3159], ["As", 0.8858, 0.875, 0.3159], ["Al", 0.0, 0.0, 0.2708], ["In", 0.25, 0.25, 0.2708], ["Al", 0.0, 0.5, 0.2708], ["In", 0.25, 0.75, 0.2708], ["Al", 0.5, 0.0, 0.2708], ["In", 0.75, 0.25, 0.2708], ["Al", 0.5, 0.5, 0.2708], ["In", 0.75, 0.75, 0.2708], ["As", 0.1142, 0.375, 0.2256], ["As", 0.3858, 0.125, 0.2256], ["As", 0.1142, 0.875, 0.2256], ["As", 0.3858, 0.625, 0.2256], ["As", 0.6142, 0.375, 0.2256], ["As", 0.8858, 0.125, 0.2256], ["As", 0.6142, 0.875, 0.2256], ["As", 0.8858, 0.625, 0.2256], ["Al", 0.0, 0.25, 0.1805], ["In", 0.25, 0.0, 0.1805], ["Al", 0.0, 0.75, 0.1805], ["In", 0.25, 0.5, 0.1805], ["Al", 0.5, 0.25, 0.1805], ["In", 0.75, 0.0, 0.1805], ["Al", 0.5, 0.75, 0.1805], ["In", 0.75, 0.5, 0.1805], ["As", 0.1142, 0.125, 0.1354], ["As", 0.3858, 0.375, 0.1354], ["As", 0.1142, 0.625, 0.1354], ["As", 0.3858, 0.875, 0.1354], ["As", 0.6142, 0.125, 0.1354], ["As", 0.8858, 0.375, 0.1354], ["As", 0.6142, 0.625, 0.1354], ["As", 0.8858, 0.875, 0.1354], ["Al", 0.0037, 0.0027, 0.0896], ["In", 0.257, 0.2445, 0.0915], ["Al", 0.9954, 0.5062, 0.0899], ["In", 0.246, 0.7546, 0.0868], ["Al", 0.4999, 0.0019, 0.09], ["In", 0.7525, 0.2498, 0.0875], ["Al", 0.4984, 0.5022, 0.091], ["In", 0.7527, 0.7476, 0.0871], ["As", 0.1227, 0.3804, 0.0516], ["As", 0.3943, 0.1309, 0.0427], ["As", 0.1088, 0.8854, 0.0375], ["As", 0.3893, 0.6262, 0.0431], ["As", 0.6112, 0.3841, 0.0446], ["As", 0.9087, 0.1383, 0.0437], ["As", 0.612, 0.8806, 0.0449], ["As", 0.8937, 0.626, 0.0379], ["Al", 0.0351, 0.2733, 0.9965], ["In", 0.2303, 0.0434, 0.998], ["Al", 0.9708, 0.7865, 0.9864], ["In", 0.2668, 0.4772, 0.0031], ["Al", 0.4863, 0.2785, 0.9964], ["In", 0.7774, 0.9898, 0.0089], ["Al", 0.5114, 0.7445, 0.9971], ["In", 0.7284, 0.5204, 0.9958], ["O", 0.7731, 0.4635, 0.5996], ["O", 0.0941, 0.3808, 0.8135], ["Y", 0.5333, 0.9628, 0.7052], ["O", 0.4162, 0.3017, 0.8809], ["O", 0.3389, 0.8079, 0.8839], ["Y", 0.0208, 0.2925, 0.8712], ["Y", 0.468, 0.0265, 0.5905], ["Ti", 0.7327, 0.3515, 0.8003], ["O", 0.9798, 0.1542, 0.8244], ["O", 0.8791, 0.6174, 0.9343], ["O", 0.5806, 0.326, 0.7777], ["Y", 0.4855, 0.6813, 0.8646], ["Y", 0.8076, 0.4774, 0.7136], ["Ti", 0.1673, 0.7981, 0.6559], ["Y", 0.7023, 0.5973, 0.5555], ["O", 0.8858, 0.1876, 0.6263], ["O", 0.7656, 0.6967, 0.6154], ["Y", 0.2798, 0.326, 0.8303], ["O", 0.6445, 0.3749, 0.8609], ["O", 0.719, 0.5214, 0.7764], ["Y", 0.7933, 0.815, 0.6903], ["O", 0.8748, 0.9104, 0.559], ["Y", 0.0193, 0.6925, 0.7359], ["O", 0.1386, 0.1912, 0.9724], ["O", 0.8743, 0.6421, 0.6899], ["O", 0.0902, 0.8818, 0.8482], ["Y", 0.8263, 0.2915, 0.5732], ["Ti", 0.2615, 0.9098, 0.7398], ["O", 0.8081, 0.3091, 0.7516], ["O", 0.062, 0.772, 0.9447], ["Ti", 0.5578, 0.3103, 0.721], ["O", 0.5834, 0.8321, 0.8905], ["O", 0.8222, 0.9537, 0.6369], ["O", 0.7247, 0.2474, 0.5143], ["Y", 0.28, 0.2416, 0.5842], ["O", 0.6393, 0.4096, 0.6877], ["Y", 0.9115, 0.5791, 0.6272], ["Y", 0.7398, 0.1111, 0.654], ["Y", 0.4394, 0.9426, 0.9089], ["O", 0.8596, 0.6259, 0.8401], ["O", 0.4787, 0.0258, 0.8473], ["Y", 0.961, 0.7832, 0.5232], ["O", 0.4126, 0.9403, 0.479], ["Y", 0.2302, 0.7585, 0.8237], ["O", 0.223, 0.3408, 0.6413], ["O", 0.8703, 0.396, 0.8286], ["Y", 0.2871, 0.5296, 0.6507], ["Y", 0.5505, 0.2135, 0.8441], ["Ti", 0.0351, 0.0174, 0.707], ["O", 0.7457, 0.1198, 0.9678], ["Y", 0.1309, 0.0397, 0.8217], ["O", 0.651, 0.2173, 0.6022], ["Y", 0.2345, 0.7504, 0.5678], ["O", 0.731, 0.2023, 0.8173], ["Y", 0.053, 0.2209, 0.5158], ["O", 0.6373, 0.5956, 0.8927], ["O", 0.2141, 0.328, 0.5203], ["O", 0.3182, 0.0511, 0.9417], ["O", 0.6043, 0.7604, 0.7002], ["O", 0.3623, 0.8938, 0.5612], ["O", 0.6262, 0.7323, 0.8074], ["O", 0.074, 0.0907, 0.659], ["Y", 0.2596, 0.007, 0.5155], ["O", 0.3998, 0.1379, 0.5395], ["O", 0.4626, 0.54, 0.6208], ["O", 0.9065, 0.9294, 0.4778], ["O", 0.6147, 0.1701, 0.7056], ["O", 0.3679, 0.0607, 0.7325], ["O", 0.981, 0.4016, 0.4948], ["O", 0.4156, 0.8129, 0.9648], ["Y", 0.2827, 0.2275, 0.9241], ["Y", 0.9838, 0.7567, 0.8758], ["O", 0.2061, 0.9234, 0.6872], ["Y", 0.492, 0.8072, 0.5184], ["O", 0.93, 0.4249, 0.6686], ["O", 0.6279, 0.6686, 0.9778], ["O", 0.1015, 0.847, 0.6093], ["Y", 0.2833, 0.1956, 0.6893], ["O", 0.6644, 0.1181, 0.8901], ["Ti", 0.716, 0.2187, 0.9306], ["O", 0.8395, 0.8481, 0.9763], ["O", 0.3837, 0.5736, 0.9162], ["O", 0.92, 0.1115, 0.7268], ["O", 0.1895, 0.1793, 0.8634], ["O", 0.9849, 0.3891, 0.9663], ["O", 0.403, 0.8447, 0.7308], ["Y", 0.9865, 0.0271, 0.5983], ["O", 0.5639, 0.9229, 0.6365], ["O", 0.2457, 0.5551, 0.5814], ["O", 0.1674, 0.555, 0.955], ["O", 0.9843, 0.8677, 0.7028], ["O", 0.119, 0.2689, 0.7159], ["O", 0.4335, 0.4145, 0.4867], ["O", 0.1196, 0.6566, 0.6745], ["Y", 0.4827, 0.6844, 0.7471], ["O", 0.7164, 0.4102, 0.9433], ["O", 0.389, 0.1972, 0.8018], ["O", 0.5968, 0.4488, 0.5497], ["O", 0.7803, 0.9827, 0.8082], ["Ti", 0.4127, 0.051, 0.789], ["O", 0.4314, 0.3445, 0.5789], ["O", 0.0162, 0.349, 0.5804], ["O", 0.3608, 0.1273, 0.6315], ["O", 0.5597, 0.257, 0.9505], ["Y", 0.5377, 0.2739, 0.5287], ["O", 0.0674, 0.6467, 0.8094], ["Y", 0.2506, 0.7369, 0.9387], ["O", 0.9953, 0.4818, 0.8878], ["O", 0.9085, 0.1351, 0.5439], ["O", 0.6242, 0.0939, 0.4693], ["Y", 0.7897, 0.4836, 0.885], ["O", 0.7178, 0.9764, 0.7096], ["O", 0.3992, 0.7022, 0.8067], ["Y", 0.8353, 0.0701, 0.8617], ["Y", 0.7494, 0.0998, 0.7578], ["Ti", 0.0109, 0.523, 0.9407], ["Ti", 0.7621, 0.6604, 0.7965], ["O", 0.3468, 0.6829, 0.5163], ["Y", 0.037, 0.2896, 0.6506], ["Y", 0.4194, 0.526, 0.553], ["O", 0.8405, 0.7412, 0.7606], ["Y", 0.5876, 0.3948, 0.6193], ["Y", 0.7287, 0.7547, 0.9247], ["O", 0.403, 0.6109, 0.6951], ["O", 0.001, 0.6359, 0.568], ["Y", 0.0949, 0.4872, 0.5446], ["Y", 0.9959, 0.2706, 0.7621], ["O", 0.8358, 0.8671, 0.8844], ["O", 0.6202, 0.9513, 0.5449], ["O", 0.1011, 0.5989, 0.483], ["O", 0.5841, 0.6222, 0.4829], ["O", 0.8614, 0.233, 0.9021], ["Y", 0.4962, 0.714, 0.6445], ["O", 0.3026, 0.7446, 0.6335], ["O", 0.1474, 0.1087, 0.562], ["O", 0.4136, 0.3184, 0.7063], ["O", 0.5614, 0.0118, 0.7739], ["O", 0.37, 0.3532, 0.9737], ["Y", 0.7186, 0.86, 0.5924], ["O", 0.1812, 0.787, 0.7566], ["O", 0.2941, 0.9499, 0.8007], ["O", 0.7877, 0.7165, 0.5131], ["O", 0.1943, 0.3777, 0.8959], ["Y", 0.5312, 0.428, 0.9145], ["Ti", 0.9943, 0.5119, 0.8124], ["Y", 0.7768, 0.0313, 0.513], ["O", 0.1307, 0.0324, 0.7524], ["Y", 0.628, 0.9101, 0.8282], ["O", 0.1151, 0.0815, 0.476], ["O", 0.5553, 0.7079, 0.5723], ["O", 0.1701, 0.6563, 0.8824], ["Ti", 0.2514, 0.5236, 0.8896], ["O", 0.1522, 0.8364, 0.5142], ["O", 0.3166, 0.5047, 0.8412], ["O", 0.9629, 0.5027, 0.7589]]}, "structure_after_r2scan": {"lattice_angstrom": [[11.771, 0.0, 0.0], [0.0, 11.771, 0.0], [0.0, 0.0, 32.604]], "sites_fractional": [["Al", 0.0107, 0.985, 0.4483], ["In", 0.2756, 0.3022, 0.4601], ["Al", 0.0108, 0.4906, 0.4544], ["In", 0.2194, 0.71, 0.4654], ["Al", 0.5028, 0.0161, 0.4524], ["In", 0.7265, 0.2371, 0.4515], ["Al", 0.4991, 0.5022, 0.4526], ["In", 0.7189, 0.7085, 0.4499], ["As", 0.1228, 0.3755, 0.4065], ["As", 0.3796, 0.1425, 0.4108], ["As", 0.1246, 0.8548, 0.4071], ["As", 0.3769, 0.6293, 0.4104], ["As", 0.6107, 0.3756, 0.4058], ["As", 0.8872, 0.129, 0.4096], ["As", 0.6122, 0.8713, 0.4092], ["As", 0.8858, 0.616, 0.4092], ["Al", 0.0014, 0.2508, 0.3622], ["In", 0.2509, 0.0002, 0.3648], ["Al", 0.9987, 0.7472, 0.362], ["In", 0.2537, 0.5041, 0.3611], ["Al", 0.4971, 0.2505, 0.3614], ["In", 0.7516, 0.9989, 0.3634], ["Al", 0.4948, 0.749, 0.3629], ["In", 0.7504, 0.4976, 0.3611], ["As", 0.1142, 0.125, 0.3159], ["As", 0.3858, 0.375, 0.3159], ["As", 0.1142, 0.625, 0.3159], ["As", 0.3858, 0.875, 0.3159], ["As", 0.6142, 0.125, 0.3159], ["As", 0.8858, 0.375, 0.3159], ["As", 0.6142, 0.625, 0.3159], ["As", 0.8858, 0.875, 0.3159], ["Al", 0.0, 0.0, 0.2708], ["In", 0.25, 0.25, 0.2708], ["Al", 0.0, 0.5, 0.2708], ["In", 0.25, 0.75, 0.2708], ["Al", 0.5, 0.0, 0.2708], ["In", 0.75, 0.25, 0.2708], ["Al", 0.5, 0.5, 0.2708], ["In", 0.75, 0.75, 0.2708], ["As", 0.1142, 0.375, 0.2256], ["As", 0.3858, 0.125, 0.2256], ["As", 0.1142, 0.875, 0.2256], ["As", 0.3858, 0.625, 0.2256], ["As", 0.6142, 0.375, 0.2256], ["As", 0.8858, 0.125, 0.2256], ["As", 0.6142, 0.875, 0.2256], ["As", 0.8858, 0.625, 0.2256], ["Al", 0.0, 0.25, 0.1805], ["In", 0.25, 0.0, 0.1805], ["Al", 0.0, 0.75, 0.1805], ["In", 0.25, 0.5, 0.1805], ["Al", 0.5, 0.25, 0.1805], ["In", 0.75, 0.0, 0.1805], ["Al", 0.5, 0.75, 0.1805], ["In", 0.75, 0.5, 0.1805], ["As", 0.1142, 0.125, 0.1354], ["As", 0.3858, 0.375, 0.1354], ["As", 0.1142, 0.625, 0.1354], ["As", 0.3858, 0.875, 0.1354], ["As", 0.6142, 0.125, 0.1354], ["As", 0.8858, 0.375, 0.1354], ["As", 0.6142, 0.625, 0.1354], ["As", 0.8858, 0.875, 0.1354], ["Al", 0.0031, 0.001, 0.0886], ["In", 0.2567, 0.244, 0.0916], ["Al", 0.9967, 0.5047, 0.0897], ["In", 0.2447, 0.7532, 0.0868], ["Al", 0.5003, 0.0, 0.0892], ["In", 0.7519, 0.2488, 0.0873], ["Al", 0.5008, 0.4984, 0.0901], ["In", 0.7497, 0.748, 0.0875], ["As", 0.1204, 0.3761, 0.0511], ["As", 0.3869, 0.1246, 0.0421], ["As", 0.1015, 0.8736, 0.0349], ["As", 0.3841, 0.6197, 0.0442], ["As", 0.6098, 0.377, 0.0426], ["As", 0.9055, 0.1349, 0.043], ["As", 0.608, 0.875, 0.0428], ["As", 0.8838, 0.6187, 0.0395], ["Al", 0.0312, 0.2706, 0.9962], ["In", 0.222, 0.0349, 0.9975], ["Al", 0.9549, 0.7629, 0.9869], ["In", 0.2656, 0.4697, 0.0023], ["Al", 0.4807, 0.268, 0.9961], ["In", 0.7785, 0.98, 0.0073], ["Al", 0.5016, 0.7334, 0.9969], ["In", 0.7276, 0.5122, 0.9919], ["O", 0.7397, 0.448, 0.5934], ["O", 0.0878, 0.3687, 0.8132], ["Y", 0.5228, 0.9442, 0.7046], ["O", 0.4092, 0.2866, 0.8805], ["O", 0.3283, 0.7933, 0.8825], ["Y", 0.0179, 0.2872, 0.8716], ["Y", 0.463, 0.0207, 0.5881], ["Ti", 0.7159, 0.3409, 0.7985], ["O", 0.9766, 0.1481, 0.8243], ["O", 0.8443, 0.582, 0.9386], ["O", 0.5729, 0.3113, 0.7715], ["Y", 0.4741, 0.6642, 0.8625], ["Y", 0.7996, 0.4556, 0.7126], ["Ti", 0.1728, 0.7816, 0.6562], ["Y", 0.6785, 0.5692, 0.5433], ["O", 0.8654, 0.1577, 0.6217], ["O", 0.7257, 0.6855, 0.6288], ["Y", 0.2737, 0.3095, 0.8304], ["O", 0.6344, 0.363, 0.8551], ["O", 0.7066, 0.5039, 0.7736], ["Y", 0.7806, 0.7919, 0.6887], ["O", 0.8699, 0.8895, 0.556], ["Y", 0.0105, 0.678, 0.7349], ["O", 0.1324, 0.1851, 0.9717], ["O", 0.8732, 0.621, 0.6892], ["O", 0.0776, 0.8657, 0.8485], ["Y", 0.8053, 0.2714, 0.5708], ["Ti", 0.2494, 0.899, 0.7403], ["O", 0.8008, 0.2941, 0.7505], ["O", 0.0321, 0.7117, 0.9441], ["Ti", 0.5488, 0.292, 0.7154], ["O", 0.5697, 0.8125, 0.8904], ["O", 0.8205, 0.923, 0.6344], ["O", 0.7118, 0.2902, 0.5111], ["Y", 0.2596, 0.2196, 0.5836], ["O", 0.6298, 0.3925, 0.683], ["Y", 0.8681, 0.5603, 0.6246], ["Y", 0.7193, 0.0723, 0.6499], ["Y", 0.4285, 0.9258, 0.9081], ["O", 0.8482, 0.5974, 0.8374], ["O", 0.4787, 0.0071, 0.8467], ["Y", 0.9528, 0.7591, 0.5195], ["O", 0.4061, 0.9288, 0.4777], ["Y", 0.2203, 0.7443, 0.8229], ["O", 0.2021, 0.3202, 0.6389], ["O", 0.8634, 0.3789, 0.8261], ["Y", 0.2735, 0.5155, 0.6511], ["Y", 0.5413, 0.1955, 0.8446], ["Ti", 0.0232, 0.9996, 0.7076], ["O", 0.7535, 0.1139, 0.9668], ["Y", 0.1225, 0.0243, 0.8227], ["O", 0.6217, 0.2016, 0.59], ["Y", 0.2353, 0.7398, 0.5683], ["O", 0.7157, 0.1876, 0.8143], ["Y", 0.0364, 0.2079, 0.5152], ["O", 0.6241, 0.5732, 0.8913], ["O", 0.2026, 0.3236, 0.5205], ["O", 0.3044, 0.0346, 0.9401], ["O", 0.5872, 0.7548, 0.6994], ["O", 0.3597, 0.8813, 0.5597], ["O", 0.613, 0.7154, 0.8069], ["O", 0.0568, 0.0711, 0.6581], ["Y", 0.2495, 0.993, 0.5143], ["O", 0.382, 0.1207, 0.5367], ["O", 0.4377, 0.5219, 0.6153], ["O", 0.907, 0.9048, 0.4733], ["O", 0.6058, 0.1511, 0.7012], ["O", 0.3595, 0.0452, 0.7326], ["O", 0.9728, 0.3904, 0.4912], ["O", 0.4039, 0.7977, 0.9638], ["Y", 0.277, 0.214, 0.9244], ["Y", 0.9691, 0.7307, 0.8688], ["O", 0.1925, 0.9114, 0.6873], ["Y", 0.4853, 0.7948, 0.5182], ["O", 0.901, 0.4017, 0.661], ["O", 0.6148, 0.654, 0.9774], ["O", 0.0995, 0.823, 0.6097], ["Y", 0.2686, 0.1766, 0.6873], ["O", 0.6594, 0.111, 0.8901], ["Ti", 0.706, 0.2113, 0.9316], ["O", 0.8343, 0.8381, 0.9725], ["O", 0.3762, 0.5627, 0.9151], ["O", 0.9119, 0.0956, 0.7279], ["O", 0.1825, 0.1651, 0.8637], ["O", 0.9818, 0.3883, 0.9669], ["O", 0.3863, 0.8287, 0.7294], ["Y", 0.9734, 0.0025, 0.5985], ["O", 0.5767, 0.9405, 0.6337], ["O", 0.2146, 0.5463, 0.5815], ["O", 0.1701, 0.5396, 0.9529], ["O", 0.9689, 0.8528, 0.7053], ["O", 0.1033, 0.253, 0.7132], ["O", 0.4159, 0.4033, 0.4816], ["O", 0.13, 0.6429, 0.6775], ["Y", 0.4697, 0.6724, 0.7459], ["O", 0.697, 0.3879, 0.9419], ["O", 0.3847, 0.1783, 0.8023], ["O", 0.556, 0.4402, 0.5459], ["O", 0.7788, 0.9754, 0.8073], ["Ti", 0.409, 0.0308, 0.7893], ["O", 0.4099, 0.3198, 0.5773], ["O", 0.9966, 0.3216, 0.5759], ["O", 0.3432, 0.1064, 0.6293], ["O", 0.5469, 0.2331, 0.9499], ["Y", 0.5298, 0.2547, 0.5275], ["O", 0.0508, 0.6344, 0.8082], ["Y", 0.2435, 0.7184, 0.9374], ["O", 0.989, 0.4816, 0.8887], ["O", 0.8801, 0.1218, 0.5349], ["O", 0.6132, 0.0986, 0.4748], ["Y", 0.7823, 0.4569, 0.8852], ["O", 0.711, 0.9591, 0.707], ["O", 0.3851, 0.683, 0.8049], ["Y", 0.8232, 0.0842, 0.8565], ["Y", 0.7379, 0.0839, 0.7549], ["Ti", 0.0018, 0.5262, 0.9415], ["Ti", 0.7478, 0.6405, 0.796], ["O", 0.3407, 0.6648, 0.516], ["Y", 0.0163, 0.2663, 0.649], ["Y", 0.3753, 0.4877, 0.5481], ["O", 0.8257, 0.7186, 0.7597], ["Y", 0.5616, 0.379, 0.615], ["Y", 0.713, 0.731, 0.9232], ["O", 0.4041, 0.588, 0.6929], ["O", 0.9489, 0.6091, 0.5649], ["Y", 0.0664, 0.4727, 0.5455], ["Y", 0.9862, 0.2538, 0.7622], ["O", 0.8092, 0.8201, 0.8755], ["O", 0.6139, 0.9309, 0.5416], ["O", 0.0843, 0.5945, 0.4844], ["O", 0.5879, 0.6008, 0.4783], ["O", 0.8478, 0.2433, 0.8993], ["Y", 0.503, 0.6808, 0.6422], ["O", 0.3079, 0.7332, 0.633], ["O", 0.1278, 0.0908, 0.5601], ["O", 0.4056, 0.2988, 0.6982], ["O", 0.5559, 0.9869, 0.7725], ["O", 0.3706, 0.3492, 0.9717], ["Y", 0.7108, 0.8338, 0.5888], ["O", 0.1682, 0.7765, 0.7571], ["O", 0.2855, 0.9352, 0.8012], ["O", 0.7679, 0.7182, 0.5113], ["O", 0.1871, 0.3616, 0.8949], ["Y", 0.5183, 0.4155, 0.9144], ["Ti", 0.982, 0.4942, 0.8096], ["Y", 0.772, 0.9935, 0.5081], ["O", 0.1213, 0.0205, 0.7529], ["Y", 0.635, 0.8895, 0.8306], ["O", 0.1078, 0.071, 0.4749], ["O", 0.5629, 0.7002, 0.5702], ["O", 0.1653, 0.6418, 0.8802], ["Ti", 0.243, 0.5083, 0.8894], ["O", 0.1452, 0.8202, 0.5148], ["O", 0.3123, 0.4869, 0.8414], ["O", 0.9588, 0.4821, 0.7557]]}, "definitions": "The barrier for holes is the channel's valence edge less the insulator's, and that for electrons is the insulator's conduction edge less the channel's. By our own rule, the glass's valence edge passes over one filled level for every 20 anions, which in oxides usually puts it 0.2 to 0.7 eV under the highest, and with nitrogen can put it further. Its conduction edge passes over up to as many empty levels that are spread over fewer than ten atoms.", "run_times": ["r²SCAN and HSE06 on the channel's crystal in our DFT code (8 atoms): 322 s on 16 vCPUs (Intel Xeon).", "melt, quench and vibrations of the glass with PET-MAD, 6 runs (104 atoms): 2,164 to 2,673 s each on 4 vCPUs (AMD EPYC).", "r²SCAN relaxation of the glass in our DFT code, 6 runs (104 atoms): 203 to 1,506 s each on 16 vCPUs (AMD EPYC, Intel Xeon).", "levels of the glass in our DFT code, once with HSE06 and twice with dielectric-dependent PBE0, 6 runs (104 atoms): 273 to 730 s each on 16 vCPUs (AMD EPYC, Intel Xeon).", "melt and quench of the insulator on the channel with PET-MAD, 10 runs (243 atoms): 545 to 1,285 s each on 16 vCPUs (AMD EPYC, Intel Xeon).", "r²SCAN relaxation of the stack in our DFT code, 10 runs (243 atoms): 254 to 771 s each on 16 vCPUs (AMD EPYC, Intel Xeon)."]}